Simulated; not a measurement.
{"formula": "Th3Sb4", "space_group": "I-43d", "property": "infrared spectrum", "method": {"name": "r²SCAN+rVV10, from the harmonic vibrations at Γ and the Born charges, with the response to a field in r²SCAN", "program": "dft", "known_error": "In our tests of r²SCAN on 200 measured infrared and Raman lines of 41 crystals, half of the frequencies were within 1.6% and nine in ten within 7%, soft ones worst, but no intensity was compared with a measurement."}, "notes": ["By symmetry, the optical modes are A1 + 3E, seen in Raman spectra alone; 5T2, seen in both Raman and infrared spectra; and 2A2 + 5T1, seen in neither.", "Only a few kinds of bond are examined in naming a mode's motion, so it may also stretch others.", "The lines are at their harmonic, transverse frequencies. Stability away from Γ wasn't calculated. Intensities are areas, averaged over directions and for a mole of the formula as it's written. A relative one has the largest as 100, and is null where symmetry forbids the line. Only the main shares of the kinetic energy are given.", "The remaining notes are on the crystal's structure and ground state.", "The ground state's two gaps alone don't show whether spin–orbit coupling has inverted the bands.", "With spin–orbit coupling a gap in r²SCAN+rVV10 is usually too narrow, unless the bands are inverted, so it needn't be nearer the real one than the gap without."], "caution": "Some of these results are doubtful; see the notes after them.", "structure": {"cell": {"a": 9.423}, "sites": [["Th", "12a", 0.375, 0, 0.25], ["Sb", "16c", 0.0794, 0.0794, 0.0794]], "relaxed_in": "r²SCAN+rVV10", "starting_structure": "a measured one from the Crystallography Open Database"}, "values": {"infrared_active_lines": 5, "strongest_line_cm-1": null}, "ground_state": {"method": "r²SCAN+rVV10", "program": "dft", "energy_above_hull_meV_per_atom": 0, "magnetic_order": "none"}, "notes_on_the_results": {"notes": ["In r²SCAN+rVV10 the gap is only 0.23 eV, under the 0.3 eV that we ask of an infrared spectrum. So the spectrum's numbers are only as calculated, and none but the number of lines counts as a value.", "The Born charges, as means over directions and each element's atoms, are 4.84 for Th and −3.63 for Sb. A flat surface's strongest phonon polariton, at which the permittivity is −1, lies at 158 cm⁻¹.", "Spin–orbit coupling more than halves the gap in r²SCAN+rVV10, so these values, which leave it out, may be far off.", "The remaining notes are on the crystal's structure and ground state.", "In r²SCAN+rVV10, a gap as narrow as this crystal's is often half the real one, or less."]}, "run_times": {"this_property": ["r²SCAN+rVV10 finite-difference Γ-point phonons with their ground state (14 atoms, 5×5×5 k-mesh): 1.7 min on 16 vCPUs (AMD EPYC).", "r²SCAN DFPT permittivity and Born charges with their ground state (14 atoms, 5×5×5 k-mesh, further k-points of its own for the field's response): 33 s on 16 vCPUs (AMD EPYC).", "Together these used 37 vCPU-minutes."]}}